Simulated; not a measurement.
{"material": "perovskite SrZrO₃ with 2 Ga for Zr and 1 O vacancy in 8 formula units, in the lowest arrangement found, stress-free", "wanted": "its permittivity, soft modes and gap, as a capacitor's dielectric", "series": ["perovskite SrMO₃ with 2 Ga for M and 1 O vacancy in 8 formula units, in the lowest arrangement found, stress-free: M changes", "perovskite AZrO₃ with 2 Ga for Zr and 1 O vacancy in 8 formula units, in the lowest arrangement found, stress-free: A changes", "perovskite SrZrO₃ with 2 M for Zr and 1 O vacancy in 8 formula units, in the lowest arrangement found, stress-free: M changes"], "method": "Plane-wave PAW DFT in VASP 6.6.1 (a patched build, r10), at 0 K and without spin, in a neutral periodic cell, Sr₈Zr₆Ga₂O₂₃. It has a cutoff of 600 eV, mostly the GW potentials, a correction for Pulay stress, and 8 k-points, moved a quarter of a step off Γ. The learned potential PET-MAD relaxed all 11 distinct arrangements of the added and missing atoms. It then searched for distortions from 188 shaken starts, and PBEsol relaxed its lowest minimum. The arrangements had two searches, of which the second and longer favoured symmetric ones, and replaced the first only if PBEsol put it 3 meV per formula unit lower. As the cell repeats, its added Ga atoms form endless rows of sites under 4 Å apart. Each functional relaxed the atoms and the lattice itself, and went on downhill wherever a vibration at Γ was unstable, alone or with a strain, whose stiffness was taken from the learned potential. So only distortions with this cell's period were tried. Force constants are by central differences: along all 114 directions in PBEsol, and along the soft and polar ones (23 in r²SCAN+rVV10 and 20 in the LDA) in the others, with PBEsol's between the rest. Optical permittivities and Born charges are by perturbation theory, which VASP doesn't have for meta-GGAs. So each permittivity that is labelled r²SCAN+rVV10 has that functional's structure and forces, but PBEsol's optical part and Born charges on that structure. For fields of 1 MV/cm, the atoms are relaxed at fixed strain under the field's forces on their zero-field Born charges, with the symmetry that the field leaves. Gaps are on a finer mesh through Γ. A hybrid's is for the r²SCAN+rVV10 structure, as PBEsol's gap there plus the hybrid's change from it on a coarse mesh. The dielectric-dependent hybrid is PBE0 with its share of exact exchange set to 1 over PBEsol's mean optical permittivity there. In r²SCAN+rVV10 the force on an atom of Ga has a numerical ripple as it crosses the real-space grid. That was measured by sliding the whole crystal rigidly, at one k-point, and taken off the force constants, though some of it remains in the structure and in the values in a field. ", "definitions": "Permittivities are relative and at fixed strain, for one domain with classical ions at 0 K, and have no part from moving walls, hopping defects or carriers. a, b and c are the conventional axes of the ideal perovskite structure, as this cell deforms them. Where it shears them, values along a, b and c are along the three perpendicular directions that lie nearest to them. A mean is a third of the trace. A numerical range is for every force constant being 0.1 eV/Å² stiffer or softer, and a permittivity is given as over a value where a direction that carries a dipole is too flat to resolve. The permittivity between two fields is the change in electric displacement over the change in field, each applied to the relaxed cell. An axis's soft mode is the lowest transverse vibration that gives at least a tenth of the ions' permittivity along it, or else the one that gives most. Where several give about a tenth, a slight change in the forces can change which that is. A negative frequency is an imaginary one. A polar distortion is one that allows a polarisation which the ions on their ideal sites wouldn't, and may be only a dopant's off-centring. Shifts are from the nearest ideal sites, less the anions' mean shift. Their polarisation has no part from the electrons, and includes that of the atoms that move around a dopant or vacancy, which isn't ferroelectricity. Space groups hold within 0.012 Å, and coordinations are Hoppe's effective ones. A cell's framework is the bonds of the cations on Zr's sites, up to 1.3 times each one's mean length. The cell counts as its phase while it keeps most of the ideal framework's bonds, gains few others, and keeps roughly its shape, so it may be tilted, distorted, or rebuilt around a dopant.", "known_errors": ["Against measurements, where the first method is judged by marks that were set beforehand. In these checks alone, a cell with any polar distortion counts as having a 1/ε of 0, since none of the measured crystals is ferroelectric.", "1/ε of zirconates, hafnates, scandates and like perovskites at room temperature, in r²SCAN+rVV10, PBEsol and the LDA: 22 values are off by a mean 10%, 13% and 11%, or with signs −2.5%, −8% and −2.3% (mark 20%). That passes.", "1/ε between undoped oxides or their axes, in r²SCAN+rVV10, PBEsol and the LDA: 20 changes are off by 23%, 24% and 26% of their mean size (mark 50%); the sign is right in 20, 20 and 20 of 20 (mark 80%). That passes. Scored again afterwards, with each polar cell's own permittivity: 20 changes are off by 24%, 26% and 26% of their mean size; the sign is right in 20, 19 and 20 of 20.", "1/ε with doping or alloying, in rutile, perovskites and MgO, where Al in rutile has only a sign, in r²SCAN+rVV10, PBEsol and the LDA: 7 changes are off by 132%, 122% and 136% of their mean size (mark 50%); the sign is right in 8, 5 and 7 of 10 (mark 80%). That misses. Scored again afterwards, with each polar cell's own permittivity: 7 changes are off by 62%, 72% and 63% of their mean size; the sign is right in 8, 6 and 7 of 10.", "The permittivity in a field has no check against measurements for such oxides.", "Undoped oxides' soft modes at room temperature, in r²SCAN+rVV10, PBEsol and the LDA: 11 values are off by a mean 17%, 27% and 15%, or with signs −14%, −27% and −9% (mark 15%). That misses.", "Undoped oxides' lattice constants at room temperature, in r²SCAN+rVV10, PBEsol and the LDA: 12 values are off by a mean 0.2%, 0.3% and 1.2%, or with signs −0.2%, −0.3% and −1.2% (mark 0.5%). That passes.", "Undoped oxides' optical permittivity, which for the first method is PBEsol's on its structure, in r²SCAN+rVV10, PBEsol and the LDA: 7 values are off by a mean 15%, 16% and 15%, or with signs 15%, 16% and 15% (mark 10%). That misses.", "Undoped oxides' gaps, mostly optical ones, in HSE06, the dielectric-dependent hybrid, r²SCAN+rVV10, PBEsol and the LDA: 18 values are off by a mean 8%, 6%, 29%, 42% and 40%, or with signs −2.6%, 3.0%, −29%, −42% and −40% (mark 10%); 11 changes are off by 38%, 20%, 38%, 48% and 43% of their mean size (mark 50%); the sign is right in 10, 11, 10, 9 and 10 of 11 (mark 80%). That passes.", "A ferroelectric cell's permittivity is that of one frozen domain. So a dopant or strain that makes it more polar can lower it here, and yet raise it at room temperature, by bringing the Curie point nearer. No such permittivity has a check against measurements.", "A finer k-mesh moved a soft mode's force constant by up to 0.1 eV/Å² in rutile, anatase and SrTiO₃, which is about 3% of a permittivity of 100, and 30% of one of 1,000. Equivalent axes can differ by as much. Four cases were repeated whole on finer meshes, which moved their gaps by under 1%.", "In the first 63 repeats in Quantum ESPRESSO, with other potentials, PBEsol's 1/ε differed by a median 3%. Soft crystals differed more: KTaO₃'s permittivity was about 330 here and 2,500 there, and BaO's 109 and 75.", "A doped cell is one arrangement, and not an average over them. So the arrangement, and the cell's shape, can decide the sign of a change, and of a trend with the share.", "The learned potential slightly favours polar forms. Of the first 135 cells that were searched again from another seed, two ended lower, by 1 and 4 meV per formula unit. "], "doubts": ["Some of these results are doubtful; see the notes after them."], "static_permittivity_along_a_b_c": {"r²SCAN+rVV10": [33.7, 30.8, 30.8], "PBEsol": [37.2, 37.1, 37.1], "LDA": [32.9, 35.4, 35.4]}, "mean_static_permittivity": {"r²SCAN+rVV10": 31.7, "PBEsol": 37.1, "LDA": 34.6}, "principal_static_permittivities": {"r²SCAN+rVV10": [23.7, 33.7, 37.8], "PBEsol": [24.9, 37.2, 49.3], "LDA": [22.8, 32.9, "over 40"]}, "optical_permittivity_along_a_b_c": {"PBEsol on the r²SCAN+rVV10 structure": [4.46, 4.58, 4.58], "PBEsol": [4.46, 4.58, 4.58], "LDA": [4.45, 4.56, 4.56]}, "along a (the most polarisable axis in PBEsol)": {"static_permittivity's_numerical_range": {"r²SCAN+rVV10": [32.7, 34.8], "PBEsol": [35.9, 38.6], "LDA": [31.9, 34.0]}, "permittivity_between_fields_of_±1_MV_per_cm": {"r²SCAN+rVV10": 33.6, "PBEsol": 37.2, "LDA": 33.1}, "polarisation_gained_in_each_field_uC_per_cm2": {"r²SCAN+rVV10": [2.89, 2.89], "PBEsol": [3.21, 3.21], "LDA": [2.84, 2.84]}, "energy_stored_in_each_field_J_per_cm3": {"r²SCAN+rVV10": [1.44, 1.44], "PBEsol": [1.61, 1.61], "LDA": [1.42, 1.42]}}, "soft_mode_along_a_b_c_per_cm": {"r²SCAN+rVV10": [121, 73, 73], "PBEsol": [93, 66, 66], "LDA": [99, 62, 62]}, "its_share_of_the_ions'_permittivity": {"r²SCAN+rVV10": [0.18, 0.15, 0.15], "PBEsol": [0.13, 0.15, 0.15], "LDA": [0.1, 0.19, 0.19]}, "the_cell's_lowest_and_highest_optical_vibration_per_cm": {"PBEsol": [-14, 790]}, "gap_eV": {"r²SCAN+rVV10": 3.56, "PBEsol": 3.12, "LDA": 3.24, "HSE06": 4.69, "dielectric-dependent hybrid": 5.15}, "dielectric-dependent_hybrid's_share_of_exact_exchange": 0.22, "space_group": {"r²SCAN+rVV10": "Amm2, with a polar distortion", "PBEsol": "Amm2, with a polar distortion", "LDA": "Amm2, with a polar distortion"}, "a_b_c_A": {"r²SCAN+rVV10": [4.055, 4.044, 4.044], "PBEsol": [4.051, 4.036, 4.036], "LDA": [4.011, 4.001, 4.001]}, "angles_deg": {"r²SCAN+rVV10": [89.9, 90.0, 90.0], "PBEsol": [89.9, 90.0, 90.0], "LDA": [89.9, 90.0, 90.0]}, "volume_per_formula_unit_A3": {"r²SCAN+rVV10": 66.33, "PBEsol": 65.99, "LDA": 64.2}, "mean_polar_shift_of_Zr_along_a_b_c_A": {"r²SCAN+rVV10": [0.0, 0.008, 0.008], "PBEsol": [0.0, 0.01, 0.01], "LDA": [0.0, 0.009, 0.009]}, "polarisation_of_the_ions'_shifts_by_formal_charges_uC_per_cm2": {"r²SCAN+rVV10": 1.0, "PBEsol": 1.2, "LDA": 1.1}, "mean_angle_at_the_anions_that_join_octahedra_deg": {"r²SCAN+rVV10": 159.3, "PBEsol": 158.9, "LDA": 158.2}, "what_explains_them_in_r²SCAN+rVV10": {"by_element": {"Sr": {"mean_bond_A": 2.707, "shortest_bond_A": 2.454, "coordination": 8.4, "largest_shift_A": 0.18, "mean_PBEsol_born_charge_along_a_b_c_e": [2.51, 2.51, 2.51]}, "Zr": {"mean_bond_A": 2.086, "shortest_bond_A": 2.057, "coordination": 6.0, "largest_shift_A": 0.03, "mean_PBEsol_born_charge_along_a_b_c_e": [5.92, 5.7, 5.7]}, "Ga": {"mean_bond_A": 1.937, "shortest_bond_A": 1.864, "coordination": 4.9, "largest_shift_A": 0.17, "mean_PBEsol_born_charge_along_a_b_c_e": [2.25, 3.87, 3.87]}, "O": {"largest_shift_A": 0.58, "mean_PBEsol_born_charge_along_a_b_c_e": [-2.61, -2.7, -2.7]}}, "framework's_bonds": {"ideal": 46, "lost": 0, "new": 0}, "cations_on_the_sites_beside_each_anion_vacancy": ["Ga Ga"], "valence_edge": {"over_the_mean_potential_at_the_oxygen_cores_eV": 121.82, "elements'_shares": {"O": 0.97}}, "conduction_edge": {"over_the_mean_potential_at_the_oxygen_cores_eV": 125.38}}, "changes": {"from": "perovskite SrZrO₃, stress-free", "1000 over the mean static permittivity": {"r²SCAN+rVV10": 2.4, "PBEsol": 0.1, "LDA": -1.6, "methods_agree_on_the_sign": "no"}, "the permittivity between fields of ±1 MV/cm along the most polarisable axis": {"r²SCAN+rVV10": -2.3, "PBEsol": -2.2, "LDA": -2.0, "methods_agree_on_the_sign": "yes"}, "the gap, in eV": {"r²SCAN+rVV10": -0.74, "PBEsol": -0.64, "LDA": -0.56, "HSE06": -0.66, "dielectric-dependent hybrid": -0.62, "methods_agree_on_the_sign": "yes"}}, "r²SCAN+rVV10_structure": {"cell_A": [[8.11, 0.0, 0.0], [0.0, 8.089, 0.006], [0.0, 0.006, 8.089]], "fractional_positions": {"Sr": "0.0000 0.0073 0.9969; 0.0000 0.0044 0.5044; 0.0000 0.4844 0.9844; 0.0000 0.4969 0.5073; 0.5000 0.0011 0.9982; 0.5000 0.0128 0.5128; 0.5000 0.4991 0.9991; 0.5000 0.4982 0.5011", "Zr": "0.2536 0.2501 0.2514; 0.2485 0.7506 0.2506; 0.2536 0.7514 0.7501; 0.7464 0.2501 0.2514; 0.7515 0.7506 0.2506; 0.7464 0.7514 0.7501", "Ga": "0.2292 0.2486 0.7486; 0.7708 0.2486 0.7486", "O": "0.2562 0.2523 0.9900; 0.0000 0.3017 0.2611; 0.1923 0.0013 0.2482; 0.2794 0.2515 0.5120; 0.0000 0.2360 0.7360; 0.2794 0.0120 0.7515; 0.3046 0.7531 0.0000; 0.0000 0.6988 0.1988; 0.3046 0.5000 0.2531; 0.1923 0.7482 0.5013; 0.0000 0.7611 0.8017; 0.2562 0.4900 0.7523; 0.7438 0.2523 0.9900; 0.5000 0.1906 0.2416; 0.8077 0.0013 0.2482; 0.7206 0.2515 0.5120; 0.7206 0.0120 0.7515; 0.6954 0.7531 0.0000; 0.5000 0.7977 0.2977; 0.6954 0.5000 0.2531; 0.8077 0.7482 0.5013; 0.5000 0.7416 0.6906; 0.7438 0.4900 0.7523"}}, "notes_on_the_results": {"doubts": ["In r²SCAN+rVV10, PBEsol and the LDA the cell is polar, so its permittivity may be a frozen ferroelectric's, and far from that at room temperature.", "In PBEsol and the LDA a vibration is so flat that the space group, and the directions of any tilts or polarisation, aren't settled."]}, "run_times": ["a search with the learned potential PET-MAD (39 atoms): 187 s on 16 vCPUs (Intel Xeon).", "a search with the learned potential PET-MAD (39 atoms): 470 s on 32 vCPUs (AMD EPYC).", "PBEsol relaxation in VASP, 2 runs (39 atoms): 313 to 321 s each on 32 vCPUs (AMD EPYC, Intel Xeon).", "PBEsol forces on displaced atoms in VASP, 4 runs (39 atoms): 1,357 to 1,720 s each on 32 vCPUs (AMD EPYC, Intel Xeon).", "r²SCAN+rVV10 relaxation in VASP (39 atoms): 1,257 s on 32 vCPUs (AMD EPYC).", "PBEsol permittivity and Born charges by perturbation theory in VASP, 2 runs (39 atoms): 1,461 to 1,802 s each on 32 vCPUs (AMD EPYC).", "r²SCAN+rVV10 forces on displaced atoms in VASP, 6 runs (39 atoms): 740 to 1,407 s each on 32 vCPUs (AMD EPYC, Intel Xeon).", "r²SCAN+rVV10 forces on a crystal that slides across the grid in VASP, 2 runs (39 atoms): 746 to 1,487 s each on 16 vCPUs (AMD EPYC).", "r²SCAN+rVV10 relaxation under constant forces in VASP (39 atoms): 1,116 s on 32 vCPUs (AMD EPYC).", "r²SCAN+rVV10 levels on a fine mesh in VASP (39 atoms): 882 s on 32 vCPUs (AMD EPYC).", "PBEsol relaxation under constant forces in VASP (39 atoms): 282 s on 32 vCPUs (AMD EPYC).", "PBEsol levels on a fine mesh in VASP, 2 runs (39 atoms): 636 to 728 s each on 32 vCPUs (AMD EPYC).", "LDA relaxation in VASP (39 atoms): 321 s on 32 vCPUs (AMD EPYC).", "LDA forces on displaced atoms in VASP, 2 runs (39 atoms): 1,018 s each on 32 vCPUs (AMD EPYC).", "LDA permittivity and Born charges by perturbation theory in VASP (39 atoms): 1,500 s on 32 vCPUs (AMD EPYC).", "LDA relaxation under constant forces in VASP (39 atoms): 333 s on 32 vCPUs (AMD EPYC).", "LDA levels on a fine mesh in VASP (39 atoms): 687 s on 32 vCPUs (AMD EPYC).", "HSE06 single point in VASP (39 atoms): 1,101 s on 32 vCPUs (AMD EPYC).", "dielectric-dependent hybrid single point in VASP (39 atoms): 1,104 s on 32 vCPUs (AMD EPYC)."]}